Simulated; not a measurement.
{"material": "amorphous SiO₂/largely crystalline HfO₂ with an oxide layer of 75% Dy and 25% Ta", "family": "dipole layers between amorphous silica and largely crystalline hafnia", "design": {"dopant": "Dy", "codopant": "Ta", "share": 25}, "added_cations_1e14_per_cm2": {"Dy": 5.44, "Ta": 1.81}, "method": "Learned potentials made this structure. NEP89 quenched the two films, and PET-MAD relaxed them, and then, with every mass set to 25 u, melted the middle of the stack at 5000 K, held it at 3200 K for 4.5 ps, cooled it to 1400 K in 9 ps and then to 100 K, and relaxed it. r²SCAN in our DFT code at 500 eV (PAW, Γ point, dipole correction) then relaxed it for up to 12 steps, towards 0.12 eV/Å. Atoms tagged 0 stayed where the potentials put them, and those tagged 2 moved as one body. The undoped stacks' and crystalline oxides' values were calculated beforehand in our DFT code, with the same PAW files. A threshold shift is the vacuum step of a blank, which is the same stack with a layer of HfO₂, less this stack's. The learned potential is poor for open 4f shells, so it melted Y in place of Dy, and only the DFT relaxation tells the two apart. There Dy is trivalent, with its 4f electrons held in the core, so their levels are left out of the gap.", "check_against_measurements": "This method missed its check: for six elements, differences between mean shifts were 0.32 V off, where 0.25 was allowed and predicting no change gives 0.44. That supports a large change's direction, and not its size. The other quantities are unchecked. Measured with Dy alone, in other stacks: about −0.25 V from a 1 nm cap, of which an unknown share reached the interface (Van Elshocht et al., Journal of Vacuum Science and Technology B 27, 209, 2009).", "limits": "There is no silicon channel, gate metal or fixed charge, and the layer was put at the interface by hand. The potentials have no explicit long-range electrostatics. PET-MAD's energies favour large dipoles more than r²SCAN's do, so it probably exaggerates differences between layers. The slab's free faces can set its gap. The melt's height is fixed by an assumed volume for each oxide, which the added thickness mostly repeats.", "note": "This is one small glass. Its step scatters from glass to glass by 0.6 to 1.2 V, depending on the layer, so only the mean of many is a prediction. A state's shares are as our DFT code divides it among the atoms, and another division would give other shares.", "caution": "Some of these results are doubtful; see the notes after them.", "zero_of_the_shifts": "The blank only adds HfO₂ to HfO₂, which should shift nothing, yet its vacuum step lies 0.26 ± 0.05 V from that of the stack with no layer, for an unknown cause. So the zero of these shifts is unsure by about that much, and those from the blank were mostly more negative than the measured ones.", "threshold_shift_of_all_cells_V": {"mean": -0.302, "standard_error": 0.072, "cells": 127, "mean_from_the_stack_with_no_layer": -0.039}, "r2SCAN": {"vacuum_step_hafnia_less_silica_eV": 0.182, "slab_gap_eV": 3.483, "highest_filled_state_shares": {"O": 0.95, "Si": 0.0, "Hf": 0.05, "Ta": 0.0, "Dy": 0.0}, "lowest_empty_state_shares": {"O": 0.39, "Si": 0.01, "Hf": 0.06, "Ta": 0.51, "Dy": 0.03}, "threshold_shift_V": -1.857, "largest_force_left_eV_per_angstrom": 0.087, "dopants": {"Dy": {"effective_coordination_number": 5.48, "oxygen_bond_angstrom": 2.286, "share_of_its_oxygens_on_Si": 0.53, "share_of_its_oxygens_on_Hf": 0.66}, "Ta": {"effective_coordination_number": 5.24, "oxygen_bond_angstrom": 1.975, "share_of_its_oxygens_on_Si": 0.27, "share_of_its_oxygens_on_Hf": 0.55}}, "Si_O_Si_bridges": 40, "oxygens_on_one_Si": 16, "O_O_bonds": 0}, "structure_from_the_learned_potentials": {"cell_angstrom": [10.5, 10.5, 29.0], "elements": "O O O Si O O O Si Si Si O O O O Si O O O O O O O O O O Si Si O O O Si Si O Si O O Si O O O Si Si Si O Si O O Si O O O O O O O O Si O Si O O Si Si O Si O Si Si O Si O O O Hf O O Hf O O Hf O O O Hf O O Hf Hf Hf O O Hf Hf O O O Hf Hf O O O O O O O Hf O Hf Hf Hf O O O O O O O Hf O O Hf O O Hf O Hf O O O Hf Hf O Hf O O O O O O O O Hf Hf O O Ta O O O O O O Dy Dy O Dy O Dy O Ta O O O O Dy Dy", "tags": "1001110110101101100000101001101011100010000010100111001000101100001101112212211111121222211122112122221221111212122211112211211111112121122221211111111111111111111111", "positions_angstrom": [[2.407, 6.896, 13.93], [8.244, 7.063, 5.055], [1.873, 1.411, 6.874], [5.213, 2.025, 14.658], [3.738, 5.268, 12.039], [2.07, 6.307, 10.121], [1.326, 9.439, 7.143], [7.048, 7.499, 10.207], [9.753, 2.65, 9.502], [7.905, 9.722, 8.35], [0.34, 2.384, 10.664], [9.821, 8.393, 6.333], [8.194, 7.547, 11.401], [10.197, 6.748, 15.369], [4.308, 3.884, 6.263], [1.067, 4.941, 11.984], [5.132, 2.985, 10.496], [9.495, 9.501, 8.68], [7.973, 9.884, 5.14], [5.726, 4.216, 5.54], [7.394, 2.097, 5.407], [3.8, 10.243, 7.368], [6.569, 1.047, 11.618], [7.485, 3.846, 7.457], [7.671, 6.171, 9.263], [7.238, 3.66, 5.844], [0.405, 1.994, 6.623], [8.344, 2.026, 9.997], [3.981, 0.606, 11.235], [1.698, 5.361, 7.61], [8.753, 9.563, 17.987], [2.68, 9.256, 7.991], [2.751, 3.907, 10.004], [2.769, 10.052, 11.103], [9.287, 0.902, 12.119], [7.784, 0.582, 7.47], [1.443, 4.853, 6.08], [3.001, 4.612, 5.569], [4.28, 8.539, 15.158], [8.394, 4.509, 5.065], [8.338, 4.94, 8.314], [3.43, 1.327, 7.264], [1.965, 6.646, 8.549], [0.536, 7.417, 8.606], [1.848, 8.266, 13.221], [4.382, 4.26, 7.867], [9.438, 4.286, 9.357], [0.031, 8.687, 7.736], [7.431, 8.528, 7.312], [2.56, 9.57, 9.57], [3.047, 8.766, 12.125], [1.231, 0.786, 16.292], [0.649, 3.451, 5.987], [0.347, 5.81, 5.276], [7.122, 9.083, 9.627], [4.195, 2.248, 6.176], [9.213, 5.822, 5.591], [9.158, 5.789, 7.218], [5.093, 1.74, 11.591], [9.852, 1.128, 5.743], [0.588, 7.701, 12.371], [0.364, 1.339, 11.966], [8.248, 0.815, 5.916], [3.086, 7.684, 7.931], [8.273, 8.459, 5.896], [10.147, 2.132, 8.019], [2.474, 5.031, 11.153], [4.088, 3.368, 9.281], [3.798, 1.894, 8.736], [8.015, 1.77, 11.593], [1.317, 0.121, 11.493], [5.622, 7.2, 10.804], [9.277, 1.087, 21.669], [5.353, 9.924, 22.37], [3.253, 7.165, 18.674], [4.079, 2.781, 23.568], [5.552, 6.244, 22.057], [5.386, 9.588, 20.138], [9.635, 7.919, 21.271], [3.736, 7.288, 16.671], [7.335, 6.369, 18.272], [1.996, 6.018, 16.826], [2.102, 8.677, 16.93], [2.973, 7.807, 23.314], [6.71, 5.69, 13.51], [1.185, 4.457, 21.874], [5.446, 2.711, 22.027], [7.907, 1.044, 23.205], [0.515, 6.453, 21.857], [5.497, 8.278, 17.357], [0.654, 2.408, 19.963], [4.881, 0.895, 19.31], [2.733, 4.46, 23.177], [3.534, 9.762, 23.762], [9.111, 4.016, 21.193], [7.194, 7.022, 20.987], [0.114, 2.655, 22.134], [3.272, 5.452, 19.805], [6.152, 8.192, 22.859], [7.001, 6.032, 23.555], [3.939, 4.364, 21.532], [6.467, 4.43, 21.65], [7.562, 7.455, 15.442], [8.867, 9.565, 23.168], [1.278, 8.402, 22.404], [8.677, 6.334, 16.765], [5.212, 6.03, 19.885], [1.051, 0.985, 18.531], [3.092, 4.209, 16.47], [8.128, 7.666, 22.729], [5.445, 0.441, 15.05], [9.275, 2.714, 23.687], [10.121, 5.725, 18.141], [1.602, 2.79, 23.739], [1.703, 6.216, 23.618], [1.257, 0.798, 22.199], [9.5, 0.509, 18.007], [6.278, 7.9, 19.291], [8.348, 3.292, 18.423], [3.128, 4.078, 18.473], [10.364, 9.894, 21.606], [4.006, 7.834, 21.656], [1.346, 6.244, 19.981], [0.402, 2.437, 15.199], [6.29, 0.101, 23.945], [6.23, 9.043, 15.521], [7.882, 9.099, 19.212], [0.485, 2.959, 17.374], [3.092, 0.751, 18.338], [1.141, 7.256, 18.119], [0.65, 5.601, 14.071], [6.381, 8.446, 13.472], [8.039, 4.358, 23.053], [7.863, 9.838, 16.597], [6.57, 0.983, 21.641], [1.716, 4.121, 14.995], [0.653, 9.954, 19.729], [6.8, 2.797, 23.535], [9.431, 6.09, 23.065], [3.956, 0.985, 21.691], [4.158, 6.072, 23.576], [10.138, 3.851, 18.932], [2.832, 1.18, 23.338], [6.624, 2.824, 14.903], [5.466, 2.748, 19.913], [7.837, 4.269, 14.034], [0.951, 1.872, 13.349], [1.604, 9.472, 14.262], [4.466, 5.511, 16.096], [7.892, 3.152, 12.435], [9.773, 3.933, 14.36], [4.774, 2.242, 13.102], [7.795, 1.756, 16.831], [3.154, 10.427, 15.961], [9.083, 8.989, 13.802], [4.748, 6.962, 12.782], [9.811, 8.379, 17.495], [6.865, 4.506, 19.5], [3.972, 2.453, 15.644], [8.072, 7.537, 13.471], [9.296, 1.305, 15.295], [7.98, 4.709, 15.917], [6.013, 1.01, 17.793], [9.19, 5.866, 13.045], [10.257, 9.677, 15.482], [10.129, 6.393, 11.023]]}, "structure_after_r2SCAN": {"cell_angstrom": [10.5, 10.5, 29.0], "elements": "O O O Si O O O Si Si Si O O O O Si O O O O O O O O O O Si Si O O O Si Si O Si O O Si O O O Si Si Si O Si O O Si O O O O O O O O Si O Si O O Si Si O Si O Si Si O Si O O O Hf O O Hf O O Hf O O O Hf O O Hf Hf Hf O O Hf Hf O O O Hf Hf O O O O O O O Hf O Hf Hf Hf O O O O O O O Hf O O Hf O O Hf O Hf O O O Hf Hf O Hf O O O O O O O O Hf Hf O O Ta O O O O O O Dy Dy O Dy O Dy O Ta O O O O Dy Dy", "tags": "1001110110101101100000101001101011100010000010100111001000101100001101112212211111121222211122112122221221111212122211112211211111112121122221211111111111111111111111", "positions_angstrom": [[2.494, 7.061, 14.012], [8.244, 7.063, 5.055], [1.873, 1.411, 6.874], [5.24, 2.188, 14.473], [3.754, 5.385, 12.059], [2.089, 6.301, 10.101], [1.326, 9.439, 7.143], [7.111, 7.539, 10.21], [9.756, 2.666, 9.48], [7.905, 9.722, 8.35], [0.379, 2.423, 10.592], [9.821, 8.393, 6.333], [8.336, 7.634, 11.298], [9.92, 6.97, 14.911], [4.308, 3.884, 6.263], [1.092, 4.944, 11.928], [5.251, 2.993, 10.384], [9.495, 9.501, 8.68], [7.973, 9.884, 5.14], [5.726, 4.216, 5.54], [7.394, 2.097, 5.407], [3.8, 10.243, 7.368], [6.603, 1.06, 11.608], [7.485, 3.846, 7.457], [7.713, 6.18, 9.257], [7.238, 3.66, 5.844], [0.405, 1.994, 6.623], [8.348, 2.028, 9.94], [4.022, 0.647, 11.185], [1.698, 5.361, 7.61], [8.748, 9.714, 17.675], [2.68, 9.256, 7.991], [2.828, 3.91, 10.045], [2.809, 10.093, 11.058], [9.339, 0.928, 12.03], [7.784, 0.582, 7.47], [1.443, 4.853, 6.08], [3.001, 4.612, 5.569], [4.322, 8.726, 14.741], [8.394, 4.509, 5.065], [8.338, 4.94, 8.314], [3.43, 1.327, 7.264], [1.965, 6.646, 8.549], [0.536, 7.417, 8.606], [1.922, 8.338, 13.151], [4.382, 4.26, 7.867], [9.459, 4.299, 9.337], [0.031, 8.687, 7.736], [7.431, 8.528, 7.312], [2.576, 9.592, 9.544], [3.084, 8.776, 12.015], [1.294, 0.967, 16.067], [0.649, 3.451, 5.987], [0.347, 5.81, 5.276], [7.1, 9.126, 9.614], [4.195, 2.248, 6.176], [9.213, 5.822, 5.591], [9.158, 5.789, 7.218], [5.146, 1.78, 11.507], [9.852, 1.128, 5.743], [0.683, 7.588, 12.391], [0.408, 1.373, 11.878], [8.248, 0.815, 5.916], [3.086, 7.684, 7.931], [8.273, 8.459, 5.896], [10.147, 2.132, 8.019], [2.526, 5.059, 11.161], [4.123, 3.368, 9.265], [3.798, 1.894, 8.736], [8.05, 1.779, 11.543], [1.343, 0.147, 11.402], [5.693, 7.201, 10.788], [9.287, 1.299, 21.339], [5.364, 10.136, 22.04], [3.229, 7.237, 18.206], [4.09, 2.993, 23.238], [5.563, 6.456, 21.727], [5.38, 9.804, 19.816], [9.641, 8.126, 20.936], [3.613, 7.458, 16.162], [7.252, 6.559, 17.967], [1.857, 6.162, 16.405], [2.055, 8.853, 16.606], [2.983, 8.019, 22.984], [6.775, 5.789, 13.373], [1.195, 4.669, 21.544], [5.457, 2.923, 21.697], [7.917, 1.256, 22.876], [0.525, 6.665, 21.527], [5.371, 8.501, 17.009], [0.673, 2.604, 19.683], [4.895, 1.107, 19.008], [2.743, 4.672, 22.847], [3.544, 9.974, 23.432], [9.141, 4.237, 20.822], [7.173, 7.24, 20.639], [0.124, 2.867, 21.804], [3.274, 5.633, 19.475], [6.162, 8.404, 22.529], [7.012, 6.244, 23.225], [3.949, 4.576, 21.202], [6.477, 4.642, 21.32], [7.525, 7.624, 15.301], [8.877, 9.777, 22.838], [1.288, 8.614, 22.074], [8.62, 6.477, 16.559], [5.186, 6.241, 19.559], [1.062, 1.187, 18.255], [3.136, 4.383, 16.156], [8.138, 7.878, 22.399], [5.432, 0.602, 14.783], [9.286, 2.926, 23.357], [10.111, 5.884, 17.859], [1.612, 3.002, 23.41], [1.713, 6.428, 23.288], [1.267, 1.01, 21.869], [9.535, 0.643, 17.712], [6.191, 8.107, 18.945], [8.33, 3.448, 18.176], [3.134, 4.259, 18.148], [10.374, 10.106, 21.276], [4.016, 8.046, 21.326], [1.374, 6.468, 19.666], [0.447, 2.591, 15.028], [6.3, 0.313, 23.615], [6.248, 9.229, 15.236], [7.833, 9.261, 18.865], [0.444, 3.114, 17.137], [3.11, 0.919, 18.041], [1.144, 7.408, 17.809], [0.677, 5.726, 13.902], [6.575, 8.535, 13.283], [8.049, 4.57, 22.723], [7.88, 10.041, 16.296], [6.58, 1.195, 21.311], [1.798, 4.2, 14.7], [0.69, 10.138, 19.421], [6.81, 3.009, 23.206], [9.442, 6.302, 22.735], [3.966, 1.197, 21.362], [4.168, 6.284, 23.246], [10.096, 4.032, 18.71], [2.842, 1.392, 23.008], [6.662, 2.943, 14.717], [5.47, 2.966, 19.582], [7.897, 4.384, 13.861], [1.025, 1.96, 13.209], [1.627, 9.626, 14.049], [4.454, 5.697, 15.679], [7.966, 3.196, 12.316], [9.831, 4.122, 14.283], [4.776, 2.432, 12.934], [7.835, 1.928, 16.596], [3.241, 10.631, 15.812], [9.179, 9.193, 13.574], [4.893, 7.042, 12.793], [9.797, 8.515, 17.194], [6.844, 4.709, 19.189], [4.013, 2.61, 15.467], [8.311, 7.636, 13.426], [9.332, 1.473, 15.042], [7.957, 4.826, 15.743], [5.988, 1.174, 17.462], [9.21, 5.845, 12.795], [10.316, 9.892, 15.27], [10.151, 6.375, 10.888]]}, "notes_on_the_results": {"known_limit": "Where our DFT code holds a lanthanide's 4f shell in the core, it uses pslibrary's PAW files with an added f projector. That projector was set by agreement with VASP, so a repeat in VASP isn't wholly independent. "}, "run_times": ["melt and quench of 2 cells with the learned potential PET-MAD, 64 runs (166 atoms): 2,088 to 6,981 s each on 4 vCPUs (AMD EPYC, Intel Xeon).", "r²SCAN relaxation in our DFT code, 127 runs (166 atoms): 126 to 1,321 s each on 16 vCPUs (AMD EPYC, Intel Xeon).", "HSE06 single point in our DFT code, 4 runs (166 atoms): 553 to 970 s each on 16 vCPUs (AMD EPYC, Intel Xeon)."]}